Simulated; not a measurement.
{"formula": "Ca2Ru2C3", "space_group": "P2_1/c", "property": "plasma frequency and Fermi velocity", "method": {"name": "r²SCAN", "program": "The DFT code and BoltzTraP2 26.3.1", "known_error": "In our tests on 28 metals, its plasma frequencies missed the measured ones by 13% in the median and were mostly too high, most of all in the magnets Fe and FeSn, at 1.7 and 2.6 times the measured."}, "notes": ["BoltzTraP2 interpolated the bands from 2124 irreducible k-points. The sums over the Fermi surface are at 300 K, without spin–orbit coupling. The plasma frequency is Drude's, unscreened. All electrons are taken to have one mean free path λ, which isn't calculated. Correlations that make electrons heavier are left out."], "values": {"plasma_frequency_eV": 2.87, "rms_fermi_velocity_1e5_m_per_s": 3.85, "resistivity_times_mean_free_path_1e-16_ohm_m2": 24.9, "lowest_plasma_frequency_eV": 2.13, "highest_plasma_frequency_eV": 3.66, "resistivity_times_mean_free_path_along_best_axis_1e-16_ohm_m2": 15.0, "resistivity_times_mean_free_path_along_worst_axis_1e-16_ohm_m2": 45.9}, "structure": {"cell": {"a": 5.801, "b": 5.902, "c": 6.724, "beta": 119.57}, "sites": [["Ca", "4e", 0.1836, 0.112, 0.4212], ["Ru", "4e", 0.335, 0.5962, 0.5651], ["C", "2a", 0, 0, 0], ["C", "4e", 0.3876, 0.6685, 0.2968]], "relaxed_in": "r²SCAN", "starting_structure": "a calculated one from the Alexandria database"}, "ground_state": {"method": "r²SCAN", "program": "dft", "energy_above_hull_meV_per_atom": 105, "magnetic_order": "none"}, "notes_on_the_results": {"notes": ["The plasma frequency is 3.66 eV along b, 2.61 at 14° from a and 2.13 at 14° from the normal to the ab plane, with a root mean square of 2.87. On their own k-mesh, these sums have 0.30 states per eV and atom at the Fermi level.", "The resistivity times λ is 15.0 × 10⁻¹⁶ Ω m² along b, 31.0 at 8° from a and 45.9 at 8° from the normal to the ab plane, with a harmonic mean of 24.9."]}, "run_times": {"this_property": ["r²SCAN single point with band energies, 8 runs (14 atoms, 252 k-points): from 12 s (bands at 310 k-points) to 29 s (bands at 1,062 k-points) on 16 vCPUs, summing to 2.8 min.", "BoltzTraP2, band interpolation and Boltzmann transport, 4 runs (14 atoms, 4 bands): from 3 s (113 irreducible k-points) to 20 s (2,124 irreducible k-points) on 4 vCPUs (AMD EPYC), summing to 32 s.", "Together these used 46 vCPU-minutes."]}}